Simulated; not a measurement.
{"formula": "GdPt", "space_group": "Pnma", "property": "relaxed structure and ground state", "method": {"name": "vdW-DF3-opt2", "program": "VASP 6.6.1", "in_general": "The crystal is relaxed with density functional theory in VASP, a plane-wave PAW code, using vdW-DF3-opt2, a nonlocal van der Waals functional, with spin. DFT starts from a learned potential's guess (PET-MAD or PET-OMat) where that lies near the starting structure, and from the starting structure too where the guess goes far. A few collinear magnetic orders are tried wherever a moment survives, and the relaxation keeps the starting symmetry unless such an order lowers it. All this is at 0 K, for perfectly ordered crystals, without zero-point energy, spin–orbit coupling or a Hubbard U. VASP gives the energies, forces and stresses, and our own optimiser moves the atoms and the cell, with the stress corrected for the finite cutoff."}, "caution": "Some of these results are doubtful; see the notes after them.", "values": {"volume_Å3_per_atom": 22.36, "density_g_per_cm3": 13.08, "formation_energy_eV_per_atom": -1.243, "band_gap_eV": 0.0, "magnetic_order": "ferromagnetic", "net_spin_moment_μB_per_formula_unit": 7.13, "largest_atomic_spin_moment_μB": 6.96}, "structure": {"cell": {"a": 7.109, "b": 4.493, "c": 5.6}, "sites": [["Gd", "4c", 0.1824, 0.25, 0.1428], ["Pt", "4c", 0.0445, 0.25, 0.6572]], "relaxed_in": "vdW-DF3-opt2", "starting_structure": "a measured one from the Crystallography Open Database", "before_relaxation": {"space_group": "Pnma", "cell": {"a": 7.164, "b": 4.458, "c": 5.574}, "sites": [["Gd", "4c", 0.185, 0.25, 0.144], ["Pt", "4c", 0.04, 0.25, 0.653]]}}, "measured": ["Measured at an unlisted temperature: a = 7.164 Å, b = 4.458 Å and c = 5.574 Å (Acta Crystallographica 14, 946, 1961; COD 2310168). The relaxed volume is 0.5% larger. In the measured cell, the relaxed fractional coordinates put every atom within 0.04 Å of its measured place."], "notes_on_the_results": {"notes": ["Relaxed GdPt: space group Pnma, 8 atoms in the primitive cell, 22.36 Å³ per atom, 13.08 g/cm³", "Neighbours: Gd has 7 Pt at 2.89 to 3.07 Å and 8 Gd (4 at 3.72, 2 at 3.75 and 2 at 3.79 Å). Pt has 7 Gd at 2.89 to 3.07 Å and 2 Pt at 2.92 Å.", "Formation energy: −1.243 eV per atom, from hcp Gd (space group P6_3/mmc, antiferromagnetic in vdW-DF3-opt2, unlike the real metal) and fcc Pt (space group Fm-3m).", "Magnetism: undecided, since the lowest states are too close to rank with confidence. One has opposed spins and no net moment, and the results here are for another, which is ferromagnetic, with a net moment of 7.13 μB per formula unit (μ₀M = 1.859 T). The moments within atomic spheres, whose radii are about 0.4 of each atom's shortest bond and so grow with it, are Gd 6.96 μB.", "This is the lowest state found from 13 collinear starts. On the structure relaxed from parallel spins, rougher runs with fewer k-points give the states these energies in meV per Gd, by the share of Gd–Gd pairs that are opposed: half at 3.72 Å, all at 3.75 Å and none at 5.60 Å, −1.4; half at 3.72 Å, all at 3.75 Å and all at 5.60 Å, −0.9; parallel, 0; half at 3.72 Å, half at 3.75 Å and none at 5.60 Å, +0.2; all at 3.72 Å, all at 3.75 Å and none at 5.60 Å, +1.5. With the full k-points, and relaxed only where that promised a gain, the best other state lies 0.4 meV per Gd higher. The list leaves out further states, from +1.2 up.", "Band gap (vdW-DF3-opt2): none, so it is a metal. The density of states at the Fermi level, averaged over about 0.1 eV, is 0.64 per eV per atom. Its spin polarisation is 6%, in favour of the minority spin."]}, "run_times": {"this_calculation": ["VASP, vdW-DF3-opt2 single point, 11 runs (8 atoms, spin-polarised): from 1.8 min (24 k-points, light settings) to 8.3 min (240 k-points) on 16 vCPUs, summing to 38 min.", "VASP, vdW-DF3-opt2 single point, 9 runs (16 atoms, spin-polarised): from 3.3 min (72 k-points, light settings) to 8.1 min (120 k-points) on 32 vCPUs, summing to 45 min.", "The learned potential PET-OMat, finite-difference Hessian to precondition DFT's relaxation (8 atoms): 12 s on 4 vCPUs (AMD EPYC).", "VASP, vdW-DF3-opt2 relaxation (8 atoms, 120 k-points, spin-polarised, 4 steps): 18 min on 16 vCPUs (Intel Xeon).", "VASP, vdW-DF3-opt2 single point with band energies (8 atoms, 240 k-points, bands at 150 k-points, spin-polarised): 9.2 min on 16 vCPUs (AMD EPYC).", "Together these used 41 vCPU-hours."]}}